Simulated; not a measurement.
{"series": "on several surfaces: Cu(acac)₂ dissociates at its bond to acac", "what_changes": "the surface", "about": "These values are gathered from the members' own records, and the series may have further members that aren't given here. A pair of members is compared in the methods that have both. The methods disagree on it if two put it in opposite orders, each by more than any stated margin, and it's otherwise too close to tell if one is within that margin. Signs are counted likewise. A percentage is null where the mean size is within the margin. Agreement between methods doesn't show that they're right.", "quantities": [{"quantity": "the barrier from the lowest earlier minimum on the surface to the saddle, in eV", "methods_and_checks": [{"for": ["bare Al(111)", "bare Cu(111)", "bare Ir(111)", "bare Mo(110)", "bare Pt(111)", "bare Rh(111)", "bare Ru(0001)", "bare TiN(100)", "bare W(110)"], "about": "Plane-wave PAW DFT on slabs in the DFT code, with no zero-point terms. A learned potential proposed the structures, r²SCAN+rVV10 converged them, and any other method is a single point on those. This sort of step missed our check against measurements. Against 10 barriers from the gas to the dissociation of H₂, CH₄ and NH₃ on elemental metals, derived from experiments, r²SCAN+rVV10 was off by 0.34 eV on average (55% of their mean size), and too low in 9. Of 24 differences over 0.3 eV between those cases, r²SCAN+rVV10 had the right sign in 24, and was off by 0.26 eV (35%) on average. Most of the references are for a rigid face, where ours relaxes. That of H₂ on Ru is on the way in from the gas, where ours is a later saddle. No precursor was checked. RPBE has no dispersion term, so can put a state that dispersion binds, as it does a large adsorbed molecule, far too high. The methods' agreement is therefore also counted without it."}, {"for": ["bare Co(0001)"], "about": "Plane-wave PAW DFT on slabs in the DFT code, with no zero-point terms. A learned potential proposed the structures, r²SCAN+rVV10 converged them, and any other method is a single point on those. This sort of step missed our check against measurements. Against 10 barriers from the gas to the dissociation of H₂, CH₄ and NH₃ on elemental metals, derived from experiments, r²SCAN+rVV10 was off by 0.34 eV on average (55% of their mean size), and too low in 9. Of 24 differences over 0.3 eV between those cases, r²SCAN+rVV10 had the right sign in 24, and was off by 0.26 eV (35%) on average. Most of the references are for a rigid face, where ours relaxes. That of H₂ on Ru is on the way in from the gas, where ours is a later saddle. No precursor was checked. The methods' agreement is therefore also counted without them."}], "members": [{"member": "bare Al(111)", "note": "Its own record lists a doubt. Its path starts with one bond already parted, for which no saddle was located. Its path starts with a bond already parted, so its barrier may be only a later part's.", "r²SCAN+rVV10": 0.09, "rev-vdW-DF2": 0.05, "RPBE": 0.19}, {"member": "bare Co(0001)", "note": "Only a later part of the step has a saddle."}, {"member": "bare Cu(111)", "note": "Its value was withheld."}, {"member": "bare Ir(111)", "note": "Only a later part of the step has a saddle."}, {"member": "bare Mo(110)", "note": "Only a later part of the step has a saddle."}, {"member": "bare Pt(111)", "note": "Only a part of the step has a saddle."}, {"member": "bare Rh(111)", "note": "Its own record lists a doubt. Its path starts with one bond already parted, for which no saddle was located.", "r²SCAN+rVV10": 0.56, "rev-vdW-DF2": 0.48, "RPBE": 0.18}, {"member": "bare Ru(0001)", "note": "Only a part of the step has a saddle."}, {"member": "bare TiN(100)", "note": "No saddle was found, and the barrier is unknown."}, {"member": "bare W(110)", "note": "Only a later part of the step has a saddle."}], "agreement": {"margin": 0.03, "all methods but RPBE": {"on_each_member's_sign": {"agree": 2, "disagree": 0}, "on_each_pair's_order": {"agree": 1, "disagree": 0}}, "all methods": {"on_each_member's_sign": {"agree": 2, "disagree": 0}, "on_each_pair's_order": {"agree": 0, "disagree": 0, "too_close_to_tell": 1}}, "rev-vdW-DF2 against r²SCAN+rVV10": {"on_each_member's_sign": {"agree": 2, "disagree": 0}, "on_each_pair's_order": {"agree": 1, "disagree": 0}, "mean_difference": -0.06, "mean_absolute_difference_as_percent_of_the_mean_size": 18.5, "mean_absolute_difference_in_changes_between_members_as_percent_of_their_mean_size": 8.5}, "RPBE against r²SCAN+rVV10": {"on_each_member's_sign": {"agree": 2, "disagree": 0}, "on_each_pair's_order": {"agree": 0, "disagree": 0, "too_close_to_tell": 1}, "mean_difference": -0.14, "mean_absolute_difference_as_percent_of_the_mean_size": 73.8, "mean_absolute_difference_in_changes_between_members_as_percent_of_their_mean_size": 102.1}}}, {"quantity": "the largest rise on the whole way from the reactants to the products, any desorption included, in eV", "methods_and_checks": [{"for": ["bare Al(111)", "bare Cu(111)", "bare Ir(111)", "bare Mo(110)", "bare Pt(111)", "bare Rh(111)", "bare Ru(0001)", "bare TiN(100)", "bare W(110)"], "about": "Plane-wave PAW DFT on slabs in the DFT code, with no zero-point terms. A learned potential proposed the structures, r²SCAN+rVV10 converged them, and any other method is a single point on those. This sort of step missed our check against measurements. Against 10 barriers from the gas to the dissociation of H₂, CH₄ and NH₃ on elemental metals, derived from experiments, r²SCAN+rVV10 was off by 0.34 eV on average (55% of their mean size), and too low in 9. Of 24 differences over 0.3 eV between those cases, r²SCAN+rVV10 had the right sign in 24, and was off by 0.26 eV (35%) on average. Most of the references are for a rigid face, where ours relaxes. That of H₂ on Ru is on the way in from the gas, where ours is a later saddle. No precursor was checked. RPBE has no dispersion term, so can put a state that dispersion binds, as it does a large adsorbed molecule, far too high. The methods' agreement is therefore also counted without it."}, {"for": ["bare Co(0001)"], "about": "Plane-wave PAW DFT on slabs in the DFT code, with no zero-point terms. A learned potential proposed the structures, r²SCAN+rVV10 converged them, and any other method is a single point on those. This sort of step missed our check against measurements. Against 10 barriers from the gas to the dissociation of H₂, CH₄ and NH₃ on elemental metals, derived from experiments, r²SCAN+rVV10 was off by 0.34 eV on average (55% of their mean size), and too low in 9. Of 24 differences over 0.3 eV between those cases, r²SCAN+rVV10 had the right sign in 24, and was off by 0.26 eV (35%) on average. Most of the references are for a rigid face, where ours relaxes. That of H₂ on Ru is on the way in from the gas, where ours is a later saddle. No precursor was checked. The methods' agreement is therefore also counted without them."}], "members": [{"member": "bare Al(111)", "note": "Its own record lists a doubt. Its path starts with one bond already parted, for which no saddle was located. Its path starts with a bond already parted, so its barrier may be only a later part's.", "r²SCAN+rVV10": 0.09, "rev-vdW-DF2": 0.05, "RPBE": 0.19}, {"member": "bare Co(0001)", "note": "Only a later part of the step has a saddle."}, {"member": "bare Cu(111)", "note": "Its value was withheld."}, {"member": "bare Ir(111)", "note": "Only a later part of the step has a saddle."}, {"member": "bare Mo(110)", "note": "Only a later part of the step has a saddle."}, {"member": "bare Pt(111)", "note": "Only a part of the step has a saddle."}, {"member": "bare Rh(111)", "note": "Its own record lists a doubt. Its path starts with one bond already parted, for which no saddle was located.", "r²SCAN+rVV10": 0.56, "rev-vdW-DF2": 0.48, "RPBE": 1.32}, {"member": "bare Ru(0001)", "note": "Its own record lists a doubt. One of its bonds parts where no saddle was located, so its value may be too low. Its path starts with one bond already parted, for which no saddle was located.", "r²SCAN+rVV10": 0.23, "rev-vdW-DF2": 0.21, "RPBE": 0.99}, {"member": "bare TiN(100)", "note": "No saddle was found, and the barrier is unknown."}, {"member": "bare W(110)", "note": "Only a later part of the step has a saddle."}], "agreement": {"margin": 0.03, "all methods but RPBE": {"on_each_member's_sign": {"agree": 3, "disagree": 0}, "on_each_pair's_order": {"agree": 3, "disagree": 0}}, "all methods": {"on_each_member's_sign": {"agree": 3, "disagree": 0}, "on_each_pair's_order": {"agree": 3, "disagree": 0}}, "rev-vdW-DF2 against r²SCAN+rVV10": {"on_each_member's_sign": {"agree": 3, "disagree": 0}, "on_each_pair's_order": {"agree": 3, "disagree": 0}, "mean_difference": -0.0467, "mean_absolute_difference_as_percent_of_the_mean_size": 15.9, "mean_absolute_difference_in_changes_between_members_as_percent_of_their_mean_size": 12.8}, "RPBE against r²SCAN+rVV10": {"on_each_member's_sign": {"agree": 3, "disagree": 0}, "on_each_pair's_order": {"agree": 3, "disagree": 0}, "mean_difference": 0.54, "mean_absolute_difference_as_percent_of_the_mean_size": 184.1, "mean_absolute_difference_in_changes_between_members_as_percent_of_their_mean_size": 140.4}}}, {"quantity": "the saddle's energy from the gas, in eV", "methods_and_checks": [{"for": ["bare Al(111)", "bare Cu(111)", "bare Ir(111)", "bare Mo(110)", "bare Pt(111)", "bare Rh(111)", "bare Ru(0001)", "bare TiN(100)", "bare W(110)"], "about": "Plane-wave PAW DFT on slabs in the DFT code, with no zero-point terms. A learned potential proposed the structures, r²SCAN+rVV10 converged them, and any other method is a single point on those. This sort of step missed our check against measurements. Against 10 barriers from the gas to the dissociation of H₂, CH₄ and NH₃ on elemental metals, derived from experiments, r²SCAN+rVV10 was off by 0.34 eV on average (55% of their mean size), and too low in 9. Of 24 differences over 0.3 eV between those cases, r²SCAN+rVV10 had the right sign in 24, and was off by 0.26 eV (35%) on average. Most of the references are for a rigid face, where ours relaxes. That of H₂ on Ru is on the way in from the gas, where ours is a later saddle. No precursor was checked. RPBE has no dispersion term, so can put a state that dispersion binds, as it does a large adsorbed molecule, far too high. The methods' agreement is therefore also counted without it."}, {"for": ["bare Co(0001)"], "about": "Plane-wave PAW DFT on slabs in the DFT code, with no zero-point terms. A learned potential proposed the structures, r²SCAN+rVV10 converged them, and any other method is a single point on those. This sort of step missed our check against measurements. Against 10 barriers from the gas to the dissociation of H₂, CH₄ and NH₃ on elemental metals, derived from experiments, r²SCAN+rVV10 was off by 0.34 eV on average (55% of their mean size), and too low in 9. Of 24 differences over 0.3 eV between those cases, r²SCAN+rVV10 had the right sign in 24, and was off by 0.26 eV (35%) on average. Most of the references are for a rigid face, where ours relaxes. That of H₂ on Ru is on the way in from the gas, where ours is a later saddle. No precursor was checked. The methods' agreement is therefore also counted without them."}], "members": [{"member": "bare Al(111)", "note": "Its own record lists a doubt. Its path starts with one bond already parted, for which no saddle was located. Its path starts with a bond already parted, so its barrier may be only a later part's.", "r²SCAN+rVV10": -2.71, "rev-vdW-DF2": -2.94, "RPBE": -0.87}, {"member": "bare Co(0001)", "note": "Only a later part of the step has a saddle."}, {"member": "bare Cu(111)", "note": "Its own record lists a doubt.", "r²SCAN+rVV10": -1.72, "rev-vdW-DF2": -1.27, "RPBE": 1.37}, {"member": "bare Ir(111)", "note": "Only a later part of the step has a saddle."}, {"member": "bare Mo(110)", "note": "Only a later part of the step has a saddle."}, {"member": "bare Pt(111)", "note": "Only a part of the step has a saddle."}, {"member": "bare Rh(111)", "note": "Its own record lists a doubt. Its path starts with one bond already parted, for which no saddle was located.", "r²SCAN+rVV10": -2.8, "rev-vdW-DF2": -2.32, "RPBE": 1.32}, {"member": "bare Ru(0001)", "note": "Only a part of the step has a saddle."}, {"member": "bare TiN(100)", "note": "No saddle was found, and the barrier is unknown."}, {"member": "bare W(110)", "note": "Only a later part of the step has a saddle."}], "agreement": {"margin": 0.03, "all methods but RPBE": {"on_each_member's_sign": {"agree": 3, "disagree": 0}, "on_each_pair's_order": {"agree": 2, "disagree": 1}}, "all methods": {"on_each_member's_sign": {"agree": 1, "disagree": 2}, "on_each_pair's_order": {"agree": 2, "disagree": 1}}, "rev-vdW-DF2 against r²SCAN+rVV10": {"on_each_member's_sign": {"agree": 3, "disagree": 0}, "on_each_pair's_order": {"agree": 2, "disagree": 1}, "mean_difference": 0.233, "mean_absolute_difference_as_percent_of_the_mean_size": 16.0, "mean_absolute_difference_in_changes_between_members_as_percent_of_their_mean_size": 65.7}, "RPBE against r²SCAN+rVV10": {"on_each_member's_sign": {"agree": 1, "disagree": 2}, "on_each_pair's_order": {"agree": 2, "disagree": 1}, "mean_difference": 3.02, "mean_absolute_difference_as_percent_of_the_mean_size": 125.2, "mean_absolute_difference_in_changes_between_members_as_percent_of_their_mean_size": 211.1}}}, {"quantity": "the reaction energy, in eV", "methods_and_checks": [{"for": ["bare Al(111)", "bare Cu(111)", "bare Ir(111)", "bare Mo(110)", "bare Rh(111)", "bare Ru(0001)", "bare TiN(100)", "bare W(110)"], "about": "Plane-wave PAW DFT on slabs in the DFT code, with no zero-point terms. A learned potential proposed the structures, r²SCAN+rVV10 converged them, and any other method is a single point on those. This sort of step missed our check against measurements. Against 10 barriers from the gas to the dissociation of H₂, CH₄ and NH₃ on elemental metals, derived from experiments, r²SCAN+rVV10 was off by 0.34 eV on average (55% of their mean size), and too low in 9. Of 24 differences over 0.3 eV between those cases, r²SCAN+rVV10 had the right sign in 24, and was off by 0.26 eV (35%) on average. Most of the references are for a rigid face, where ours relaxes. That of H₂ on Ru is on the way in from the gas, where ours is a later saddle. No precursor was checked. RPBE has no dispersion term, so can put a state that dispersion binds, as it does a large adsorbed molecule, far too high. The methods' agreement is therefore also counted without it."}, {"for": ["bare Co(0001)"], "about": "Plane-wave PAW DFT on slabs in the DFT code, with no zero-point terms. A learned potential proposed the structures, r²SCAN+rVV10 converged them, and any other method is a single point on those. This sort of step missed our check against measurements. Against 10 barriers from the gas to the dissociation of H₂, CH₄ and NH₃ on elemental metals, derived from experiments, r²SCAN+rVV10 was off by 0.34 eV on average (55% of their mean size), and too low in 9. Of 24 differences over 0.3 eV between those cases, r²SCAN+rVV10 had the right sign in 24, and was off by 0.26 eV (35%) on average. Most of the references are for a rigid face, where ours relaxes. That of H₂ on Ru is on the way in from the gas, where ours is a later saddle. No precursor was checked. The methods' agreement is therefore also counted without them."}], "members": [{"member": "bare Al(111)", "note": "Its own record lists a doubt. Its path starts with a bond already parted, so its barrier may be only a later part's.", "r²SCAN+rVV10": -3.42, "rev-vdW-DF2": -3.62, "RPBE": -1.67}, {"member": "bare Co(0001)", "note": "Its own record lists a doubt. Its path starts with a bond already parted, so its barrier may be only a later part's.", "r²SCAN+rVV10": -3.37, "rev-vdW-DF2": -2.86, "RPBE": 0.08}, {"member": "bare Cu(111)", "note": "Its own record lists a doubt.", "r²SCAN+rVV10": -2.29, "rev-vdW-DF2": -1.78, "RPBE": 1.19}, {"member": "bare Ir(111)", "note": "Its own record lists a doubt. In RPBE another of its products lies lower. A deeper minimum, in which a bond had already parted, isn't counted.", "r²SCAN+rVV10": -3.45, "rev-vdW-DF2": -2.98}, {"member": "bare Mo(110)", "note": "Its own record lists a doubt. A deeper minimum, in which a bond had already parted, isn't counted.", "r²SCAN+rVV10": -6.09, "rev-vdW-DF2": -5.73, "RPBE": -1.88}, {"member": "bare Rh(111)", "note": "Its own record lists a doubt.", "r²SCAN+rVV10": -3.41, "rev-vdW-DF2": -2.97, "RPBE": 0.7}, {"member": "bare Ru(0001)", "note": "Its own record lists a doubt.", "r²SCAN+rVV10": -3.59, "rev-vdW-DF2": -3.11, "RPBE": 0.54}, {"member": "bare TiN(100)", "note": "Its own record lists a doubt. The program warned of one of its states in rev-vdW-DF2 and RPBE.", "r²SCAN+rVV10": -3.95, "rev-vdW-DF2": -3.65, "RPBE": -1.42}, {"member": "bare W(110)", "note": "Its own record lists a doubt. On a finer k-mesh, r²SCAN+rVV10 gives -5.62 eV. Its path starts with a bond already parted, so its barrier may be only a later part's.", "r²SCAN+rVV10": -5.7, "rev-vdW-DF2": -5.25, "RPBE": -1.58}]}, {"quantity": "the adsorption energy, in eV", "methods_and_checks": [{"for": ["bare Co(0001)"], "about": "Plane-wave PAW DFT on slabs in the DFT code, with no zero-point terms. A learned potential proposed the structures, r²SCAN+rVV10 converged them, and any other method is a single point on those. This sort of step missed our check against measurements. Against 10 barriers from the gas to the dissociation of H₂, CH₄ and NH₃ on elemental metals, derived from experiments, r²SCAN+rVV10 was off by 0.34 eV on average (55% of their mean size), and too low in 9. Of 24 differences over 0.3 eV between those cases, r²SCAN+rVV10 had the right sign in 24, and was off by 0.26 eV (35%) on average. Most of the references are for a rigid face, where ours relaxes. That of H₂ on Ru is on the way in from the gas, where ours is a later saddle. No precursor was checked. The methods' agreement is therefore also counted without them."}, {"for": ["bare Cu(111)", "bare Ir(111)", "bare Mo(110)", "bare Pt(111)", "bare TiN(100)", "bare W(110)"], "about": "Plane-wave PAW DFT on slabs in the DFT code, with no zero-point terms. A learned potential proposed the structures, r²SCAN+rVV10 converged them, and any other method is a single point on those. This sort of step missed our check against measurements. Against 10 barriers from the gas to the dissociation of H₂, CH₄ and NH₃ on elemental metals, derived from experiments, r²SCAN+rVV10 was off by 0.34 eV on average (55% of their mean size), and too low in 9. Of 24 differences over 0.3 eV between those cases, r²SCAN+rVV10 had the right sign in 24, and was off by 0.26 eV (35%) on average. Most of the references are for a rigid face, where ours relaxes. That of H₂ on Ru is on the way in from the gas, where ours is a later saddle. No precursor was checked. RPBE has no dispersion term, so can put a state that dispersion binds, as it does a large adsorbed molecule, far too high. The methods' agreement is therefore also counted without it."}], "members": [{"member": "bare Co(0001)", "note": "Its own record lists a doubt. Its path starts with one bond already parted, for which no saddle was located. Its path starts with a bond already parted, so its barrier may be only a later part's.", "r²SCAN+rVV10": -2.45, "rev-vdW-DF2": -2.13, "RPBE": 0.66}, {"member": "bare Cu(111)", "note": "Its own record lists a doubt.", "r²SCAN+rVV10": -1.91, "rev-vdW-DF2": -1.45, "RPBE": 1.18}, {"member": "bare Ir(111)", "note": "Its own record lists a doubt. Its path starts with one bond already parted, for which no saddle was located. A deeper minimum, in which a bond had already parted, isn't counted.", "r²SCAN+rVV10": -3.15, "rev-vdW-DF2": -2.64, "RPBE": 0.55}, {"member": "bare Mo(110)", "note": "Its own record lists a doubt. Its path starts with one bond already parted, for which no saddle was located. A deeper minimum, in which a bond had already parted, isn't counted.", "r²SCAN+rVV10": -5.87, "rev-vdW-DF2": -5.4, "RPBE": -1.16}, {"member": "bare Pt(111)", "note": "Its own record lists a doubt.", "r²SCAN+rVV10": -2.98, "rev-vdW-DF2": -2.25, "RPBE": 0.88}, {"member": "bare TiN(100)", "note": "Its own record lists a doubt.", "r²SCAN+rVV10": -4.11, "rev-vdW-DF2": -3.61, "RPBE": -0.76}, {"member": "bare W(110)", "note": "Its own record lists a doubt. On a finer k-mesh, r²SCAN+rVV10 gives -6.07 eV. Its path starts with one bond already parted, for which no saddle was located. Its path starts with a bond already parted, so its barrier may be only a later part's.", "r²SCAN+rVV10": -6.17, "rev-vdW-DF2": -5.44, "RPBE": -1.27}], "agreement": {"margin": 0.03, "all methods but RPBE": {"on_each_member's_sign": {"agree": 7, "disagree": 0}, "on_each_pair's_order": {"agree": 21, "disagree": 0}}, "all methods": {"on_each_member's_sign": {"agree": 3, "disagree": 4}, "on_each_pair's_order": {"agree": 20, "disagree": 1}}, "rev-vdW-DF2 against r²SCAN+rVV10": {"on_each_member's_sign": {"agree": 7, "disagree": 0}, "on_each_pair's_order": {"agree": 21, "disagree": 0}, "mean_difference": 0.531, "mean_absolute_difference_as_percent_of_the_mean_size": 14.0, "mean_absolute_difference_in_changes_between_members_as_percent_of_their_mean_size": 8.7}, "RPBE against r²SCAN+rVV10": {"on_each_member's_sign": {"agree": 3, "disagree": 4}, "on_each_pair's_order": {"agree": 20, "disagree": 1}, "mean_difference": 3.82, "mean_absolute_difference_as_percent_of_the_mean_size": 100.3, "mean_absolute_difference_in_changes_between_members_as_percent_of_their_mean_size": 44.0}}}]}